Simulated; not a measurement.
{"formula": "KAlTi2O6", "space_group": "C2/c", "property": "spin–orbit splittings at the band edges", "method": {"name": "r²SCAN with spin–orbit coupling", "program": "dft", "known_error": "In our tests on 11 semiconductors with no atom heavier than tellurium, r²SCAN's split-off energies were typically 5% under the measured ones (in Carrier and Wei, arXiv:cond-mat/0403409), while its gaps are usually too narrow, and its spin splittings have had only one test against measurement (Sakano et al., arXiv:1205.3005)."}, "notes": ["The bands, and so the gap, were made self-consistent with spin–orbit coupling, with no atom moved.", "The crystal has an inversion, which with time reversal keeps every level twofold, so no band's spins are split.", "Coordinates of k are in the reciprocal axes of the conventional cell.", "The remaining notes are on the crystal's structure and ground state.", "In a wide-gap oxide of Ti, V, Nb, Ta, Mo or W, the gap in r²SCAN is typically 0 to 15% below the measured edge of absorption, by our tests."], "structure": {"cell": {"a": 9.126, "b": 11.439, "c": 6.131, "beta": 112.49}, "sites": [["K", "4e", 0, 0.1039, 0.25], ["Al", "4e", 0, 0.799, 0.25], ["Ti", "8f", 0.144, 0.4191, 0.1545], ["O", "8f", 0.0734, 0.282, 0.0116], ["O", "8f", 0.122, 0.4602, 0.4444], ["O", "8f", 0.1442, 0.1042, 0.7274]], "relaxed_in": "r²SCAN", "starting_structure": "a calculated one from the Alexandria database"}, "values": {"r²SCAN_gap_without_the_coupling_eV": 3.84, "r²SCAN_gap_with_the_coupling_eV": 3.84, "valence_top_at": "near k = (0, 1, 0.23)", "conduction_bottom_at": "near k = (0, 1, 0.08)", "valence_spin_splitting_meV": 0, "valence_spin_splitting_coefficient_α_eV_Å": 0, "conduction_spin_splitting_meV": 0, "conduction_spin_splitting_coefficient_α_eV_Å": 0}, "ground_state": {"method": "r²SCAN", "program": "dft", "energy_above_hull_meV_per_atom": 57, "magnetic_order": "none"}, "notes_on_the_results": {"notes": ["Without the coupling, neither edge is a threefold level that lies clear of the other bands, so no split-off energy is given."]}, "run_times": {"this_property": ["r²SCAN+SOC single point with band energies (20 atoms, 36 k-points, with a search for the band edges over many further k-points): 10 s on 16 vCPUs (AMD EPYC)."]}}